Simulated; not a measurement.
{"formula": "CuS", "space_group": "P6_3/mmc", "property": "the band gap in LAK, TASK, mTASK or HLE17, semilocal stand-ins for a hybrid", "method": {"name": "a meta-GGA made for gaps, starting from the crystal as relaxed in r²SCAN", "program": "VASP 6.6.1", "settings": {"functional": "HLE17"}, "run_in": "HLE17", "in_general": "Each meta-GGA is self-consistent on the ground state's structure and magnetic order, without spin–orbit coupling. Against measured gaps, our mean signed errors for s–p semiconductors and for insulators over 4.5 eV were: TASK +0.1 and −0.5 eV, mTASK +0.4 and +0.5, LAK −0.2 and −2.4, HLE17 −0.3 and −1.7, and r²SCAN −0.6 and −2.5. All were low for oxides with empty d shells, and TASK averaged −0.7 in oxides and fluorides. VASP gives the levels, and our own scripts find the band edges. Any check in GPAW calls Libxc through a wrapper of our own for LAK and HLE17, and makes some of its PAW files afresh.", "caveats": ["HLE17's authors scaled its exchange and correlation empirically, partly to match semiconductors' measured band gaps, and this crystal may have been among those used."]}, "structure": {"cell": {"a": 3.771, "c": 16.34}, "sites": [["Cu", "2c", "1/3", "2/3", 0.25], ["Cu", "4f", "1/3", "2/3", 0.6071], ["S", "2d", "1/3", "2/3", 0.75], ["S", "4e", 0, 0, 0.0643]], "relaxed_in": "r²SCAN", "starting_structure": "a measured one from the Crystallography Open Database"}, "values": {"band_gap_in_HLE17_in_eV": 0, "excess_of_the_least_direct_gap_over_the_band_gap_in_HLE17_in_eV": null}, "notes_on_the_results": {"notes": ["Band gap in HLE17, by VASP, on the structure that r²SCAN gave: none, so it is a metal. It was run without spin, as the ground state has no moments, so a gap that needs moments, as a Mott insulator's does, would be missed.", "Band gap in r²SCAN itself, by our DFT code in the ground state: none, so it is a metal."]}, "run_times": {"this_calculation": ["VASP, HLE17 ground state and band-edge search (12 atoms, 128 k-points): 8.8 min on 16 vCPUs (AMD EPYC)."]}}